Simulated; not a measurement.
{"formula": "Na2Ti2As2O", "space_group": "I4/mmm", "property": "sound speeds, the Debye temperature, and rough estimates of the thermal conductivity", "method": {"name": "Christoffel's equation for sound, starting from the crystal as relaxed in optB86b-vdW", "program": "VASP 6.6.1", "run_in": "optB86b-vdW", "by_quantity": ["Debye temperature, longitudinal speed of sound, transverse speed of sound: optB86b-vdW, from the elastic constants"], "in_general": "The elastic constants, from strained cells in the ground state's own method, give the speeds and the Debye temperature. Cahill's model gives the conductivity of a glass, and Slack's formula a rough one for the crystal, with no scattering calculated and the anharmonicity guessed from Poisson's ratio. In our test on 51 measured crystals, with r²SCAN's elastic constants, Slack's was typically off by a factor of 2.6, either way. The ground state's own program gives the stresses. Our own scripts fit the elastic constants to them, and apply the published formulas.", "caveats": ["The ground state's runs didn't search the filling of the open d or f shell, so a state of lower energy, perhaps with a gap, may have been missed."]}, "structure": {"cell": {"a": 4.044, "c": 15.201}, "sites": [["Na", "4e", 0, 0, 0.1815], ["Ti", "4c", 0, 0.5, 0], ["As", "4e", 0, 0, 0.3815], ["O", "2a", 0, 0, 0]], "relaxed_in": "optB86b-vdW", "starting_structure": "a calculated one from the Materials Project"}, "values": {"longitudinal_sound_speed_of_a_polycrystal_in_km/s": 5.19, "shear_sound_speed_of_a_polycrystal_in_km/s": 2.77, "Debye_mean_of_the_sound_speeds_in_km/s": 3.06, "highest_sound_speed_in_any_direction_in_km/s": 6.13, "lowest_sound_speed_in_any_direction_in_km/s": 2.55, "acoustic_impedance_of_a_polycrystal_in_MRayl": 21.3, "Debye_temperature_from_the_elastic_constants_in_K": 349, "least_lattice_thermal_conductivity_at_300_K_by_Cahill's_model_in_W/(m_K)": 0.8, "lattice_thermal_conductivity_at_300_K_by_Slack's_formula_in_W/(m_K)": null}, "notes_on_the_results": {"notes": ["Sound, from the elastic constants by VASP's optB86b-vdW: in a polycrystal 5.19 km/s lengthwise and 2.77 in shear, from a bulk modulus of 68.8 GPa, a shear modulus of 31.5 GPa and a density of 4.11 g/cm³. Its acoustic impedance is 21.3 MRayl.", "The three waves' speeds in km/s are 5.99, 2.87 and 2.55 along a; 4.53, 2.55 and 2.55 along c. Over all directions they range from 2.55 to 6.13.", "Debye temperature: 349 K, from a mean speed of 3.06 km/s, which is over the single crystal's directions and weights the slowest waves most.", "Cahill's model gives 0.80 W/(m K) at 300 K for the conductivity that its lattice would have as a glass, which is roughly the least that it could have.", "In optB86b-vdW it is a metal, whose electrons carry and scatter heat, so Slack's estimate is left out."]}, "run_times": {"this_calculation": ["The learned potential PET-OMat, finite-difference Hessian to precondition DFT's relaxation, 7 runs (7 atoms): 10 to 14 s each on 4 vCPUs (AMD EPYC), summing to 84 s.", "VASP, optB86b-vdW relaxation in a fixed cell for the elastic constants, 7 runs (7 atoms, 17×17×17 k-mesh, spin-polarised, 3 steps): 31 min to 6.1 h each on 16 vCPUs, summing to 17 h.", "Together these used 273 vCPU-hours."]}}